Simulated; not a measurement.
{"formula": "Sr2VMoO6", "space_group": "Cmme", "property": "dielectric response", "method": {"name": "r²SCAN+U (U = 1 eV on V and 2.7 eV on Mo) finite displacements for the vibrations and the Born charges, by forces and Berry phases, and PBEsol+U (U = 4.38 eV on Mo and 2.4 eV on V) perturbation theory for the electronic permittivity, at 0 K, in its magnetic order and averaged over that order's domains", "program": "our DFT code", "known_error": "In our tests on magnetic insulators, nearly all with a U, PBEsol's electronic permittivity on its own structures was typically 17% above the measured one (17 crystals, whose mean errors ran from 5 to 40%), and in CrN, where it stood in as it does here, both permittivities were about 35% above those of one measured film, but no tested crystal had a moment on a 4d or 5d metal."}, "notes": ["The indices and the reflectance, at normal incidence, hold well below the gap and above the vibrations, and the polarisability is by Clausius and Mossotti's relation. A single permittivity is a mean over directions, and the single index and the reflectance follow from the mean electronic permittivity. The principal indices are listed lowest first, and the birefringence is their spread.", "Tensors have x along a and y in the plane of a and b, and a Born tensor is that of the atom at its site's listed position, with a row for each direction of the field. An element's sites are numbered in the structure's order.", "The listed frequencies are harmonic, at Γ and transverse, with each degenerate set given once, and a negative one is imaginary. Stability away from Γ wasn't calculated.", "The remaining notes are on the crystal's structure and ground state.", "In r²SCAN+U, our DFT code puts Mo₂O₃, of which our lists have no measured sample, 0.2 eV per Mo below a mixture of Mo and MoO₂, with the metal at its fitted energy. VASP, whose U acts on other orbitals, puts it 0.1 eV above. So the energy of a reaction in which trivalent Mo changes its valence is unsure by a few tenths of an eV per Mo, which can bear on the energy above the hull.", "The gap in r²SCAN+U may be too narrow, but a U on Mo or W can also open a gap in a crystal that is really a metal.", "r²SCAN+U can choose the wrong magnetic order, or give one to a crystal that really has none.", "A U can give moments to a compound with one d electron that really has none, as it does the metal SrVO₃, and VO₂, whose ions really pair.", "With a U, an order of the d orbitals can distort a crystal far more than it really does."], "caution": "Some of these results are doubtful; see the notes after them.", "values": {"static_permittivity": null, "electronic_permittivity": 10.5, "ionic_permittivity": null, "refractive_index": 3.24, "principal_refractive_indices": [2.685, 3.251, 3.707], "birefringence": 1.022, "reflectance_below_the_gap": 0.279, "electronic_polarisability_Å3_per_formula_unit": 22.1, "static_permittivity_tensor": null, "electronic_permittivity_tensor": [[13.7, 0, 0], [0, 7.21, 0], [0, 0, 10.6]], "born_charges_e": [{"site": "Sr", "mean": 2.54, "tensor": [[2.6, 0, -0.04], [0, 2.53, 0], [0.06, 0, 2.48]]}, {"site": "V", "mean": 6.97, "tensor": [[6.05, 0, 0], [0, 5.92, -0.2], [0, 0.98, 8.94]]}, {"site": "Mo", "mean": 5.77, "tensor": [[6.91, 0, 0], [0, 6.19, 0.45], [0, 0.52, 4.2]]}, {"site": "O1", "mean": -2.9, "tensor": [[-5.0, 0, 0], [0, -1.8, 0], [0, 0, -1.91]]}, {"site": "O2", "mean": -3.0, "tensor": [[-5.93, 0, 0], [0, -1.57, 0], [0, 0, -1.51]]}, {"site": "O3", "mean": -2.87, "tensor": [[-1.92, 0, 0], [0, -5.43, 0], [0, 0, -1.28]]}, {"site": "O4", "mean": -2.92, "tensor": [[-1.83, 0, 0], [0, -4.91, 0], [0, 0, -2.02]]}, {"site": "O5", "mean": -3.06, "tensor": [[-1.74, 0, 0], [0, -1.73, 0.11], [0, -0.43, -5.7]]}], "infrared_active_frequencies_cm-1": [100, 114, 118, 127, 141, 169, 179, 182, 246, 261, 263, 268, 294, 298, 303, 307, 331, 337, 343, 350, 366, 440, 484, 500, 510, 511, 553, 586, 595], "permittivity_that_each_adds": null, "other_optical_frequencies_cm-1": [-2533, -61, 45, 92, 109, 116, 128, 135, 138, 141, 150, 168, 273, 288, 292, 300, 301, 341, 411, 412, 417, 443, 448, 531, 600, 640, 675, 730], "highest_polar_longitudinal_frequency_cm-1": 721}, "structure": {"cell": {"a": 7.884, "b": 7.928, "c": 7.79}, "sites": [["Sr", "8n", 0.2499, 0.25, 0.2309], ["V", "4c", 0, 0, 0], ["Mo", "4d", 0, 0, 0.5], ["O", "4a", 0.25, 0, 0], ["O", "4b", 0.25, 0, 0.5], ["O", "4g", 0, 0.25, 0.5328], ["O", "4g", 0, 0.25, 0.9793], ["O", "8m", 0, 0.0237, 0.2395]], "relaxed_in": "r²SCAN+U (U = 1 eV on V and 2.7 eV on Mo)", "starting_structure": "a calculated one from the Materials Project"}, "ground_state": {"method": "r²SCAN+U", "program": "our DFT code", "energy_above_hull_meV_per_atom": 19, "magnetic_order": "antiferromagnetic"}, "notes_on_the_results": {"notes": ["Those differ slightly, which adds to the error of any difference between the runs, and can by itself fail a check.", "Perturbation theory here doesn't take r²SCAN with spin, so the electronic permittivity is PBEsol+U's, on the same structure. HSE06 gave no electronic permittivity. One of its runs stopped before its end. So PBEsol stood in for HSE06, with a U of 4.38 eV on Mo and 2.4 eV on V. In our tests PBEsol+U's value was 8 to 34% above HSE06's in seven magnets, and 81% in one with a narrow gap, so it doesn't compare well with another crystal's in HSE06.", "The static permittivity is too unsure to count as a result. A vibration at Γ is imaginary, at 2533i cm⁻¹, so in r²SCAN+U the crystal would distort, unless zero-point motion or heat holds it. The ions' response holds only at a minimum. Moving the atoms along the vibration at 2533i cm⁻¹ would lower the space group to C2/m. As calculated, the static permittivity would be 40.4 along a, 41.2 along b and 34.8 along c, with a mean of 38.8.", "The lowest optical vibration's kinetic energy is 100% O, and the highest one's 100% O.", "By site, the lowest vibration's kinetic energy is 71% O3 and 25% O5.", "With so narrow a gap the electronic permittivity can be far off.", "Whether it has a gap depends on its magnetic state, since it is a metal in at least one other that was tried.", "The structure's symmetry forbids piezoelectricity.", "A comparison in PBEsol, with a U of 4.38 eV on Mo and 2.4 eV on V, on the crystal relaxed again, gave no result. One of its runs stopped before its end. That relaxation, and any run in PBEsol with phonons or Berry phases, count in this record's times, but not in its values.", "The remaining notes are on the crystal's structure and ground state.", "The crystal's relaxation began in space group Pmna with 20 atoms in the primitive cell, and didn't keep that symmetry.", "Another structure of this formula, one built by analogy with a form of Sr₂MnMoO₆, in space group I4/m, lies 12 meV per atom below the crystal.", "The lowest calculated mixture of competing phases rests on the fitted energy of Mo, with which that metal's compounds are usually off by 0.1 eV for each of its atoms, and seldom by over 0.3. Alloys and other metal-rich compounds of Mo are left out in r²SCAN+U, and one of them might lower the mixture."]}, "run_times": {"this_property": ["Our DFT code, r²SCAN+U finite-difference Γ-point phonons with their ground state (40 atoms, 90 k-points, spin-polarised): 2.7 h on 16 vCPUs (Intel Xeon).", "Our DFT code, r²SCAN+U single point with Berry-phase polarisation, 31 runs (40 atoms, 5×5×5 k-mesh, spin-polarised): 35 s to 9.8 min each on 16 vCPUs, summing to 3.3 h.", "Our DFT code, HSE06 single point, unfinished (40 atoms, 3×3×3 k-mesh, spin-polarised): 5.0 h on 16 vCPUs (Intel Xeon).", "Our DFT code, PBEsol+U single point, 5 runs (40 atoms, spin-polarised): from 12 s (3×3×3 k-mesh) to 35 s (90 k-points) on 16 vCPUs (AMD EPYC), summing to 1.7 min.", "Our DFT code, PBEsol+U search for the lowest filling of the orbitals (40 atoms, 8 k-points, spin-polarised, light settings): 4.4 min on 4 vCPUs (AMD EPYC).", "Our DFT code, PBEsol+U single point (40 atoms, 3×3×3 k-mesh, spin-polarised): 29 s on 16 vCPUs (Intel Xeon).", "Our DFT code, PBEsol+U single point with band energies, 5 runs (40 atoms, 90 k-points, spin-polarised): from 18 s (bands at 16 k-points) to 3.2 min (bands at 115 k-points) on 16 vCPUs, summing to 5.5 min.", "Our DFT code, PBEsol+U DFPT permittivity and Born charges with their ground state (40 atoms, 90 k-points, further k-points of its own for the field's response, spin-polarised): 8.6 min on 16 vCPUs (AMD EPYC).", "Our DFT code, PBEsol+U relaxation, 2 runs (40 atoms, spin-polarised): 20 s (36 k-points, 7 steps) and 30 s (90 k-points, 3 steps) on 16 vCPUs (AMD EPYC).", "Our DFT code, PBEsol+U DFPT Γ-point phonons, permittivity and Born charges with their ground state, unfinished (40 atoms, 90 k-points, spin-polarised): 7.5 h on 32 vCPUs (Intel Xeon).", "Together these used 422 vCPU-hours."]}}